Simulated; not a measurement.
{"formula": "K2LiTaSe4", "space_group": "Fddd", "property": "Bader charges", "method": {"name": "r²SCAN+rVV10, with Bader's analysis of the density", "program": "our DFT code", "known_error": "In our tests on over 100 crystals, our DFT code's and VASP's mean charges of an element differed by 0.01 e in the median, and by about 0.3 e at most, in perchlorates, where our DFT code's match a calculation with all the electrons."}, "notes": ["A Bader charge is not an oxidation state: in a salt it's usually smaller, and in an alloy it also counts how the atoms share the space.", "Our own script averages the atoms' charges, and gives any maximum of the density on a bond between two like atoms of a non-metal or metalloid to those atoms.", "The values leave out spin–orbit coupling.", "The remaining notes are on the crystal's structure and ground state.", "The gap in r²SCAN+rVV10 is typically 20 to 30% too narrow, by our tests."], "structure": {"origin_choice": 2, "cell": {"a": 6.121, "b": 13.35, "c": 23.344}, "sites": [["K", "16g", 0.125, 0.125, 0.4447], ["Li", "8a", 0.125, 0.125, 0.125], ["Ta", "8b", 0.125, 0.125, 0.625], ["Se", "32h", 0.1031, 0.2709, 0.9332]], "relaxed_in": "r²SCAN+rVV10", "starting_structure": "a calculated one, made by putting other elements into a structure from the Materials Project or the Crystallography Open Database and relaxing it with the learned potential PET-OMat"}, "values": {"mean_charges_e": {"K": 0.84, "Li": 0.87, "Ta": 1.76, "Se": -1.08}, "mean_basin_volumes_Å3": {"K": 23.3, "Li": 3.7, "Ta": 16.1, "Se": 43.0}}, "ground_state": {"method": "r²SCAN+rVV10", "program": "our DFT code", "energy_above_hull_meV_per_atom": 0, "magnetic_order": "none"}, "run_times": {"this_property": ["Our DFT code, r²SCAN+rVV10 single point with Bader charges (16 atoms, 96 k-points): 15 s on 16 vCPUs (Intel Xeon)."]}}